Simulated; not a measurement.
{"formula": "CsC4O2N2H3S", "space_group": "C2/m", "property": "band gap", "method": {"name": "HSE06, without phonons or spin–orbit coupling, but for the values that name the coupling", "program": "dft"}, "notes": ["HSE06's band edges were sought on its k-mesh, at points where the ground state's bands lie at or near their edges, and where its own levels pointed to a narrower gap. So a place that symmetry doesn't fix is usually taken from those bands, and is only rough.", "Coordinates of k are in the reciprocal axes of the conventional cell."], "structure": {"cell": {"a": 8.12, "b": 11.847, "c": 7.777, "beta": 101.13}, "sites": [["Cs", "4g", 0, 0.2455, 0], ["C", "4i", 0.1838, 0, 0.7113], ["C", "4i", 0.2672, 0, 0.3798], ["C", "8j", 0.2091, 0.1027, 0.6321], ["O", "8j", 0.1992, 0.1991, 0.6975], ["N", "8j", 0.25, 0.0968, 0.4656], ["H", "4i", 0.1527, 0, 0.8401], ["H", "8j", 0.2311, 0.3277, 0.5946], ["S", "4i", 0.3063, 0, 0.1738]], "relaxed_in": "r²SCAN", "starting_structure": "a measured one from the Crystallography Open Database"}, "values": {"band_gap_eV": 4.14, "gap_type": "indirect", "valence_top_at": "zone-boundary point k = (0, 1, 0)", "conduction_bottom_at": "near k = (0, 0.33, 0)", "least_direct_gap_eV": 4.17, "least_direct_gap_at": "zone-boundary point k = (0, 1, 0)", "band_gap_with_spin_orbit_eV": 4.14}, "ground_state": {"method": "r²SCAN", "program": "dft", "energy_above_hull_meV_per_atom": 74, "band_gap_eV": 3.4, "magnetic_order": "none"}, "notes_on_the_results": {"notes": ["Spin–orbit coupling doesn't change the gap in r²SCAN on this structure, and so is taken not to change HSE06's."], "on_the_method": {"known_error": "In our tests on crystals other than halides to which it gave 4 to 6 eV, HSE06 missed 14 measured band gaps by 0.4 eV on average, nearly always too narrow, and 28 edges of absorption by as much, either way."}}, "run_times": {"this_property": ["HSE06 single point with band energies (26 atoms, 18 k-points, bands at 6 k-points): 26 s on 16 vCPUs (AMD EPYC).", "r²SCAN+SOC single point with band energies (26 atoms, 24 k-points, with a search for the band edges over many further k-points): 18 s on 16 vCPUs (AMD EPYC).", "Together these used 12 vCPU-minutes.", "Of these, the runs added for a study of the band edges with spin–orbit coupling (methods run: r²SCAN+SOC) used 4.8 vCPU-minutes.", "A calculation may also rest on runs that weren't added for it."]}}